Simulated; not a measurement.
{"formula": "Ca3SiO5", "space_group": "R3m", "property": "band gap", "method": {"name": "HSE06, without phonons or spin–orbit coupling, but for the values that name the coupling", "program": "dft"}, "notes": ["The remaining notes are on the crystal's structure and ground state.", "A crystal with this formula and space group has been made, but this one began from another, predicted structure, and needn't have the same arrangement of atoms."], "structure": {"cell": {"a": 7.098, "c": 25.669}, "sites": [["Ca", "9b", 0.1509, 0.8491, 0], ["Ca", "9b", 0.1728, 0.8272, 0.7697], ["Ca", "9b", 0.1739, 0.8261, 0.5475], ["Si", "3a", 0, 0, 0.2243], ["Si", "3a", 0, 0, 0.44], ["Si", "3a", 0, 0, 0.6598], ["O", "3a", 0, 0, 0.0568], ["O", "3a", 0, 0, 0.2891], ["O", "3a", 0, 0, 0.5028], ["O", "3a", 0, 0, 0.5968], ["O", "3a", 0, 0, 0.8099], ["O", "3a", 0, 0, 0.938], ["O", "9b", 0.1249, 0.8751, 0.6805], ["O", "9b", 0.2081, 0.7919, 0.0865], ["O", "9b", 0.2084, 0.7916, 0.8685]], "relaxed_in": "r²SCAN", "starting_structure": "a calculated one from the Materials Project"}, "values": {"band_gap_eV": 4.88, "gap_type": "direct", "valence_top_at": "Γ", "conduction_bottom_at": "Γ", "least_direct_gap_eV": 4.88, "band_gap_with_spin_orbit_eV": 4.87}, "ground_state": {"method": "r²SCAN", "program": "dft", "energy_above_hull_meV_per_atom": 64, "band_gap_eV": 3.84, "magnetic_order": "none"}, "notes_on_the_results": {"notes": ["The gap with spin–orbit coupling is HSE06's, less the 0.01 eV that the coupling takes from the gap in r²SCAN on this structure.", "The remaining notes are on the crystal's structure and ground state.", "Another structure of this formula, one from the Materials Project in space group P-1, lies 49 meV per atom below the crystal."], "on_the_method": {"known_error": "In our tests on crystals other than halides to which it gave 4 to 6 eV, HSE06 missed 14 measured band gaps by 0.4 eV on average, nearly always too narrow, and 28 edges of absorption by as much, either way."}}, "run_times": {"this_property": ["HSE06 single point with band energies (27 atoms, 16 k-points, bands at 2 k-points): 45 s on 16 vCPUs (AMD EPYC).", "r²SCAN+SOC single point with band energies (27 atoms, 25 k-points, with a search for the band edges over many further k-points): 97 s on 16 vCPUs (AMD EPYC).", "Together these used 38 vCPU-minutes.", "Of these, the runs added for a study of the band edges with spin–orbit coupling (methods run: r²SCAN+SOC) used 26 vCPU-minutes.", "A calculation may also rest on runs that weren't added for it."]}}